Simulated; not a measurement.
{"material": "amorphous Y₂Zn₂O₅ on GaN", "family": "amorphous insulators on GaN and silicon carbide", "design": {"channel": "GaN", "host": "Zn", "guest": "Y", "share": 0.5, "nitrogen": 0}, "what": "one cell of amorphous Y₂Zn₂O₅", "formula": "Y26Zn26O65", "method": "Quenched from the melt with the learned potential PET-MAD, which also gave the vibrations, and relaxed with its cell in r²SCAN (our DFT code). The gap with vibrations is from one snapshot, so its difference from the gap at rest is noisy. A gap is at Γ. It passes over one filled level for every 20 anions, and up to as many empty ones that are spread over fewer than ten atoms. The optical permittivity is from r²SCAN in VASP.", "check_against_measurements": {"summary": "Barriers for holes were compared with 18 photoemission values from three groups, mostly of simple oxides on GaN. A change of insulator within one group's values was 0.63 eV off, against 1.03 eV for predicting no change, but among the metal oxides alone it was hardly better than predicting no change. Barriers for electrons failed the same check (1.6 eV off, no better than no change), and oxynitrides, the interface's own dipole and the other properties are unchecked.", "properties": {"barrier for holes": {"bar": "missed, with an error in a change of 0.63 eV, where 0.5 was allowed and predicting no change gives 1.03", "least_change_taken_as_resolved": "0.65 eV"}}, "failed": {"barrier for electrons": "an error in a change of 1.63 eV, against a bar of 0.50 and 1.60 for predicting no change"}}, "known_limit": "Against 12 measured cases on GaN and SiC, ten of this method's conduction edges were within about 0.8 eV, as often high as low. MgO's was about 3 eV too low, and that of an oxide of Al and Ti 1.5 eV too high. So a change in the barrier for electrons between insulators was no better than predicting none.", "caveats": ["By our own rule, a cell is partly crystallised if its cations' strongest Bragg peak is over half a perfect crystal's. Glassy ones have 0.15 to 0.4 of it, and some lie between.", "The hybrid's gaps of these glasses can miss those of real films by about 2 eV either way. Silica's is 9.9 eV against a measured 8.9 (Afanas'ev and Stesmans, 2000), and MgO's barriers on GaN are 2.3 eV for holes and 0.1 for electrons, against a measured 1.2 and 2.8 (Supardan and colleagues, 2019)."], "quench_ps": 14.4, "partly_crystallised": false, "density_g_cm3": 5.101, "optical_permittivity_zz": 3.77, "gap_ev": {"r2scan": 2.769, "hse06": 3.897, "dielectric_dependent_pbe0": 4.769, "dielectric_dependent_pbe0_with_vibrations": 4.537}, "cations": {"Y": {"anions_around": 6.038, "median_bond_angstrom": 2.29}, "Zn": {"anions_around": 4.0, "median_bond_angstrom": 1.98}}, "largest_force_left_ev_angstrom": 0.044, "structure_from_learned_potential": {"lattice_angstrom": [[11.789, 0.0, 0.0], [0.0, 11.789, 0.0], [0.0, 0.0, 11.789]], "sites_fractional": [["Y", 0.1439, 0.1745, 0.6503], ["O", 0.2997, 0.4203, 0.0267], ["Y", 0.8454, 0.1461, 0.3638], ["O", 0.0161, 0.0734, 0.2952], ["O", 0.7556, 0.274, 0.4864], ["O", 0.4422, 0.7196, 0.7737], ["O", 0.8897, 0.6499, 0.0012], ["Y", 0.9509, 0.2692, 0.9074], ["O", 0.1569, 0.947, 0.4703], ["Y", 0.5142, 0.8338, 0.457], ["O", 0.5984, 0.2659, 0.0501], ["Zn", 0.2131, 0.8744, 0.6162], ["O", 0.3061, 0.4695, 0.4905], ["O", 0.8302, 0.5574, 0.5534], ["Zn", 0.9866, 0.6832, 0.8616], ["O", 0.5547, 0.008, 0.1072], ["O", 0.8185, 0.5759, 0.2673], ["O", 0.4318, 0.3204, 0.2181], ["O", 0.3771, 0.8823, 0.3234], ["O", 0.6196, 0.8714, 0.6269], ["O", 0.4659, 0.2952, 0.857], ["O", 0.3765, 0.8827, 0.583], ["O", 0.0056, 0.5816, 0.7276], ["O", 0.8598, 0.0274, 0.7117], ["O", 0.628, 0.131, 0.6805], ["Y", 0.7712, 0.8329, 0.7386], ["Zn", 0.9647, 0.5019, 0.0045], ["O", 0.1788, 0.9588, 0.1335], ["Y", 0.984, 0.6519, 0.2447], ["Y", 0.8338, 0.8372, 0.0286], ["Zn", 0.8123, 0.8229, 0.4429], ["Zn", 0.2062, 0.6947, 0.7883], ["Zn", 0.742, 0.6039, 0.9492], ["O", 0.2265, 0.8445, 0.8743], ["Zn", 0.2122, 0.4977, 0.9201], ["O", 0.4413, 0.3262, 0.6452], ["Y", 0.5381, 0.1762, 0.3095], ["Zn", 0.5675, 0.6133, 0.7843], ["O", 0.7105, 0.3612, 0.7122], ["O", 0.4287, 0.6693, 0.4344], ["Zn", 0.0804, 0.2062, 0.3901], ["Y", 0.3725, 0.9799, 0.1466], ["Y", 0.7045, 0.1172, 0.0716], ["O", 0.7095, 0.1593, 0.25], ["Zn", 0.01, 0.3475, 0.2027], ["O", 0.5873, 0.5349, 0.9341], ["O", 0.1096, 0.984, 0.6956], ["O", 0.1602, 0.3304, 0.2905], ["Zn", 0.7132, 0.069, 0.8086], ["O", 0.7377, 0.6528, 0.7829], ["Y", 0.0975, 0.8969, 0.301], ["O", 0.5208, 0.6085, 0.2173], ["O", 0.7727, 0.1957, 0.8931], ["Y", 0.9741, 0.9672, 0.5577], ["Y", 0.8368, 0.4941, 0.7321], ["Y", 0.5988, 0.3701, 0.5632], ["Zn", 0.0888, 0.4354, 0.7425], ["Y", 0.0274, 0.0735, 0.0987], ["Y", 0.4132, 0.2743, 0.0338], ["O", 0.8601, 0.0132, 0.0758], ["O", 0.7976, 0.9915, 0.4695], ["Zn", 0.6667, 0.62, 0.2912], ["Y", 0.2697, 0.0272, 0.8649], ["Y", 0.3627, 0.6113, 0.6031], ["O", 0.0662, 0.1036, 0.9026], ["O", 0.825, 0.4369, 0.9198], ["Zn", 0.4779, 0.8792, 0.718], ["O", 0.3261, 0.1124, 0.0177], ["O", 0.7104, 0.9337, 0.8934], ["O", 0.6386, 0.4871, 0.4099], ["O", 0.9398, 0.3063, 0.3426], ["O", 0.2046, 0.331, 0.7081], ["O", 0.9833, 0.1543, 0.5353], ["O", 0.9862, 0.818, 0.1406], ["O", 0.0288, 0.5446, 0.4065], ["O", 0.931, 0.8374, 0.8635], ["Zn", 0.3315, 0.3122, 0.5284], ["Zn", 0.6696, 0.6139, 0.5284], ["O", 0.1684, 0.7322, 0.2359], ["Zn", 0.2945, 0.2522, 0.2764], ["Zn", 0.5747, 0.899, 0.9825], ["Zn", 0.3839, 0.7848, 0.9134], ["O", 0.4841, 0.2993, 0.4313], ["O", 0.8935, 0.802, 0.6043], ["Zn", 0.1769, 0.4802, 0.387], ["Zn", 0.5496, 0.6303, 0.0629], ["O", 0.3584, 0.1067, 0.2844], ["O", 0.6766, 0.7396, 0.4167], ["O", 0.3595, 0.7824, 0.0776], ["O", 0.1328, 0.6452, 0.9341], ["O", 0.9512, 0.3244, 0.7177], ["O", 0.0473, 0.4997, 0.1488], ["O", 0.5274, 0.0338, 0.4431], ["O", 0.9703, 0.2458, 0.0874], ["O", 0.5522, 0.5551, 0.6278], ["Y", 0.8372, 0.4467, 0.4019], ["Y", 0.1583, 0.7891, 0.0524], ["O", 0.9684, 0.7903, 0.3926], ["O", 0.2275, 0.1921, 0.4819], ["Zn", 0.991, 0.9837, 0.8185], ["O", 0.1853, 0.7121, 0.6229], ["Y", 0.4524, 0.4656, 0.3387], ["O", 0.068, 0.4139, 0.9097], ["Y", 0.3509, 0.7074, 0.2596], ["Y", 0.332, 0.0284, 0.4558], ["Zn", 0.2096, 0.4616, 0.1502], ["Y", 0.8239, 0.2125, 0.6469], ["O", 0.32, 0.1065, 0.7052], ["O", 0.2862, 0.5393, 0.7721], ["O", 0.2894, 0.5315, 0.2704], ["O", 0.655, 0.754, 0.0311], ["Y", 0.0054, 0.6613, 0.5516], ["Zn", 0.6502, 0.0244, 0.5535], ["O", 0.45, 0.9387, 0.8715], ["Zn", 0.4682, 0.1806, 0.7244], ["Y", 0.65, 0.3481, 0.897], ["Zn", 0.3514, 0.3841, 0.7715]]}, "structure_after_r2scan": {"lattice_angstrom": [[11.429, 0.294, 0.052], [0.294, 11.991, -0.159], [0.052, -0.159, 12.008]], "sites_fractional": [["Y", 0.1345, 0.1829, 0.6558], ["O", 0.3042, 0.4107, 0.0242], ["Y", 0.8465, 0.1475, 0.3725], ["O", 0.0211, 0.077, 0.2931], ["O", 0.7629, 0.2786, 0.4942], ["O", 0.4211, 0.7302, 0.7701], ["O", 0.8864, 0.6535, 0.9831], ["Y", 0.9536, 0.2753, 0.9097], ["O", 0.1505, 0.9353, 0.4666], ["Y", 0.5126, 0.8359, 0.4613], ["O", 0.6046, 0.2738, 0.043], ["Zn", 0.2117, 0.8681, 0.6122], ["O", 0.3215, 0.4641, 0.4772], ["O", 0.8291, 0.557, 0.5588], ["Zn", 0.9963, 0.6824, 0.8559], ["O", 0.5515, 0.0309, 0.1081], ["O", 0.8231, 0.5639, 0.2715], ["O", 0.4332, 0.2967, 0.2084], ["O", 0.3846, 0.879, 0.319], ["O", 0.6183, 0.8753, 0.6302], ["O", 0.4673, 0.2947, 0.8541], ["O", 0.3733, 0.8998, 0.5856], ["O", 1.0, 0.5765, 0.726], ["O", 0.8604, 0.026, 0.7147], ["O", 0.6317, 0.1306, 0.6827], ["Y", 0.7701, 0.8383, 0.7426], ["Zn", 0.9626, 0.5069, 0.0001], ["O", 0.1753, 0.9442, 0.1381], ["Y", 0.9855, 0.6463, 0.2539], ["Y", 0.8392, 0.8414, 0.0273], ["Zn", 0.8082, 0.8236, 0.4503], ["Zn", 0.2316, 0.6999, 0.7937], ["Zn", 0.7274, 0.6273, 0.9481], ["O", 0.2211, 0.8495, 0.8906], ["Zn", 0.2244, 0.4953, 0.9162], ["O", 0.4454, 0.3113, 0.6355], ["Y", 0.5362, 0.1555, 0.3072], ["Zn", 0.5499, 0.6175, 0.785], ["O", 0.7108, 0.3676, 0.7124], ["O", 0.4189, 0.6813, 0.4446], ["Zn", 0.0826, 0.2077, 0.3892], ["Y", 0.3681, 0.9738, 0.1492], ["Y", 0.7179, 0.1289, 0.0721], ["O", 0.7145, 0.1574, 0.2504], ["Zn", 0.0043, 0.351, 0.2023], ["O", 0.5783, 0.5538, 0.9347], ["O", 0.1142, 0.987, 0.6962], ["O", 0.1599, 0.3323, 0.2851], ["Zn", 0.7173, 0.0756, 0.8125], ["O", 0.7232, 0.6656, 0.7821], ["Y", 0.083, 0.8922, 0.2986], ["O", 0.5252, 0.6019, 0.215], ["O", 0.7775, 0.2032, 0.8884], ["Y", 0.9738, 0.9664, 0.5635], ["Y", 0.8234, 0.5071, 0.7365], ["Y", 0.598, 0.3702, 0.5579], ["Zn", 0.0881, 0.4335, 0.7423], ["Y", 0.0416, 0.0833, 0.0989], ["Y", 0.4147, 0.258, 0.0264], ["O", 0.877, 0.0131, 0.0741], ["O", 0.7974, 0.9912, 0.4687], ["Zn", 0.6671, 0.6158, 0.2946], ["Y", 0.2576, 0.0289, 0.8682], ["Y", 0.3582, 0.6014, 0.5945], ["O", 0.0656, 0.1027, 0.905], ["O", 0.8266, 0.4388, 0.9142], ["Zn", 0.4713, 0.8828, 0.7187], ["O", 0.3043, 0.109, 0.0287], ["O", 0.7147, 0.9465, 0.8991], ["O", 0.6369, 0.4873, 0.4111], ["O", 0.9408, 0.3026, 0.3416], ["O", 0.2097, 0.3444, 0.6747], ["O", 0.979, 0.1472, 0.535], ["O", 0.9797, 0.7997, 0.1453], ["O", 0.0319, 0.5404, 0.4112], ["O", 0.9365, 0.8374, 0.8617], ["Zn", 0.3219, 0.3123, 0.529], ["Zn", 0.663, 0.6132, 0.5286], ["O", 0.1709, 0.7283, 0.2391], ["Zn", 0.29, 0.2416, 0.2614], ["Zn", 0.5764, 0.9179, 0.9849], ["Zn", 0.3869, 0.7976, 0.9192], ["O", 0.4982, 0.2934, 0.4188], ["O", 0.8916, 0.8034, 0.6055], ["Zn", 0.185, 0.4754, 0.3806], ["Zn", 0.5298, 0.6597, 0.0656], ["O", 0.3477, 0.0969, 0.2849], ["O", 0.6766, 0.7345, 0.4213], ["O", 0.3757, 0.7685, 0.0787], ["O", 0.1456, 0.6449, 0.9285], ["O", 0.9724, 0.2979, 0.7228], ["O", 0.0443, 0.497, 0.144], ["O", 0.5235, 0.0287, 0.4445], ["O", 0.9621, 0.2499, 0.0883], ["O", 0.549, 0.5552, 0.6303], ["Y", 0.8412, 0.4463, 0.4079], ["Y", 0.1591, 0.7776, 0.0584], ["O", 0.9658, 0.7818, 0.3939], ["O", 0.2221, 0.1892, 0.4849], ["Zn", 0.9934, 0.9819, 0.8206], ["O", 0.1849, 0.7108, 0.6307], ["Y", 0.4639, 0.4438, 0.3182], ["O", 0.0759, 0.4154, 0.9051], ["Y", 0.3556, 0.7014, 0.271], ["Y", 0.3202, 0.0243, 0.4504], ["Zn", 0.2125, 0.4581, 0.1467], ["Y", 0.8232, 0.2134, 0.6541], ["O", 0.3115, 0.1214, 0.7269], ["O", 0.3015, 0.5354, 0.7716], ["O", 0.2957, 0.5254, 0.2651], ["O", 0.6517, 0.7699, 0.0341], ["Y", 0.0042, 0.6572, 0.5568], ["Zn", 0.6462, 0.0242, 0.5575], ["O", 0.4498, 0.9418, 0.874], ["Zn", 0.4676, 0.1773, 0.7252], ["Y", 0.6475, 0.3599, 0.8979], ["Zn", 0.3565, 0.38, 0.7605]]}, "run_times": ["r²SCAN and HSE06 on the channel's crystal in our DFT code (4 atoms): 11 s on 16 vCPUs (Intel Xeon).", "melt, quench and vibrations of the glass with PET-MAD, 6 runs (117 atoms): 1,657 to 2,624 s each on 4 vCPUs (AMD EPYC).", "r²SCAN relaxation of the glass in our DFT code, 6 runs (117 atoms): 136 to 1,255 s each on 16 vCPUs (AMD EPYC, Intel Xeon).", "levels of the glass in our DFT code, once with HSE06 and twice with dielectric-dependent PBE0, 6 runs (117 atoms): 314 to 1,320 s each on 16 vCPUs (AMD EPYC, Intel Xeon).", "melt and quench of the insulator on the channel with PET-MAD, 10 runs (294 atoms): 1,247 to 6,400 s each on 16 vCPUs (AMD EPYC, Intel Xeon).", "r²SCAN relaxation of the stack in our DFT code, 10 runs (384 atoms): 388 to 863 s each on 16 vCPUs (Intel Xeon)."]}